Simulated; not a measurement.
{"formula": "Ba3CoTa2O9", "space_group": "P-3m1", "property": "electric field gradients and quadrupole couplings", "method": {"name": "r²SCAN+U (U = 2.3 eV on Co)", "program": "dft", "known_error": "In our tests on 74 crystals, none a known magnet or with a U, 83 quadrupole couplings lay typically 10% from the measured ones, but small ones can be far off, and in four salts with nearly degenerate d orbitals Fe's Mössbauer splittings were mostly 1.6 to 3 times too large."}, "notes": ["The gradients are for atoms at rest. Vzz is the tensor's principal value of largest size. A coupling is the size of eQVzz/h, for the isotope's tabulated quadrupole moment Q (Stone, IAEA, INDC(NDS)-0833, 2021). A site's number counts its element's sites in the structure's order.", "Spin–orbit coupling is left out, which can move the gradients at and beside Ta. In our tests it moved some heavy elements' by next to nothing, and Bi's in Bi₂Se₃ by over half.", "The gradients are those of the magnetic state, whose order, uneven filling of the orbitals or slight distortion can give a site a gradient or an asymmetry that the structure's symmetry forbids. Where it makes a site's atoms differ, the largest is given. An NQR line leaves out the hyperfine field of that order, which would split it.", "The remaining notes are on the crystal's structure and ground state.", "In our tests on oxides, the gap in r²SCAN with a U missed measured ones by 0.5 eV on average, and was about as often too wide as too narrow.", "r²SCAN+U can choose the wrong magnetic order, or give one to a crystal that really has none."], "caution": "The crystal's structure or ground state is in some doubt; see the notes after the results.", "values": {"sites": {"Ba1": {"Vzz_1e21_V_per_m2": -0.82, "asymmetry": 0.0, "isotope": "137Ba", "quadrupole_coupling_size_MHz": 4.65, "highest_NQR_line_MHz": 2.33}, "Ba2": {"Vzz_1e21_V_per_m2": 1.1, "asymmetry": 0.0, "isotope": "137Ba", "quadrupole_coupling_size_MHz": 6.27, "highest_NQR_line_MHz": 3.14}, "Co": {"Vzz_1e21_V_per_m2": 9.99, "asymmetry": 0.0, "Vzz_axis": "along c", "isotope": "59Co", "quadrupole_coupling_size_MHz": 101, "highest_NQR_line_MHz": 21.7}, "Ta": {"Vzz_1e21_V_per_m2": 2.78, "asymmetry": 0.01, "isotope": "181Ta", "quadrupole_coupling_size_MHz": 213, "highest_NQR_line_MHz": 45.7}, "O1": {"Vzz_1e21_V_per_m2": 2.37, "asymmetry": 0.04, "isotope": "17O", "quadrupole_coupling_size_MHz": 1.47, "highest_NQR_line_MHz": 0.441}, "O2": {"Vzz_1e21_V_per_m2": 1.74, "asymmetry": 0.18, "isotope": "17O", "quadrupole_coupling_size_MHz": 1.08, "highest_NQR_line_MHz": 0.321}}}, "structure": {"cell": {"a": 5.781, "c": 7.12}, "sites": [["Ba", "1a", 0, 0, 0], ["Ba", "2d", "1/3", "2/3", 0.3386], ["Co", "1b", 0, 0, 0.5], ["Ta", "2d", "1/3", "2/3", 0.8245], ["O", "3e", 0.5, 0, 0], ["O", "6i", 0.1724, 0.8276, 0.6763]], "relaxed_in": "r²SCAN+U (U = 2.3 eV on Co)", "starting_structure": "a calculated one from the Materials Project"}, "ground_state": {"method": "r²SCAN+U", "program": "dft", "energy_above_hull_meV_per_atom": 0, "magnetic_order": "antiferromagnetic", "kind_of_order_is_decided_in_this_method": false}, "notes_on_the_results": {"notes": ["By Löwdin's projections, Co's d orbitals hold 7.20 electrons, and dxy + dx²−y² − (dxz + dyz)/2 − dz² is +0.40, with z along the axis of Vzz. These counts move charge from anions to cations, so they compare only between sites with like neighbours, and to about 0.03 electron. A positive imbalance makes Vzz more positive, but uneven p orbitals, which aren't counted, often outweigh it.", "The remaining notes are on the crystal's structure and ground state.", "The magnetic order is undecided, since the lowest states are too close to rank with confidence.", "The gap depends on the order: in r²SCAN+U and on the same k-points, another state, with a net moment of 3.0 μB per formula unit, has a gap that is 0.31 eV narrower.", "The electrons with a U may settle in several states, and this is the lowest that a search found in this cell."]}, "run_times": {"this_property": ["r²SCAN+U single point with electric field gradients (30 atoms, 144 k-points, spin-polarised): 59 s on 16 vCPUs (AMD EPYC).", "r²SCAN+U single point (30 atoms, 144 k-points, spin-polarised): 76 s on 16 vCPUs (AMD EPYC).", "Together these used 36 vCPU-minutes."]}}